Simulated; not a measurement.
{"formula": "Au", "space_group": "Fm-3m", "property": "dilute substitutional solute", "of": {"solute": "Cu"}, "method": {"name": "r²SCAN supercell, relaxed in a fixed cell and corrected for its strain", "program": "dft", "known_error": "In pure non-magnetic metals, plain r²SCAN missed 22 measured heats of solution by 0.13 eV on average and up to 0.5, 32 changes of volume by 0.6 Å³ and up to 3.8, with transition metals' the worst, and 18 bindings with a vacancy by 0.07 eV and up to 0.2, and all three heats at saturation were 0.3 to 0.7 eV too high."}, "notes": ["One atom of Cu took the place of one of Au in a supercell of 48 atoms that repeats every 10.1 Å, and the atoms were relaxed in the fixed cell.", "No site between the atoms was calculated. Each relaxation kept its starting symmetry, so a lower form with less would have been missed. Zero-point motion and the entropy of vibrations are left out.", "The values leave out spin–orbit coupling."], "values": {"replaces": "Au", "heat_of_solution_from_its_element_eV": -0.01, "heat_of_solution_at_saturation_eV": 0.13, "change_of_volume_Å3_per_solute_atom": -5.0, "strongest_binding_with_a_neighbouring_vacancy_eV": -0.06}, "structure": {"cell": {"a": 4.124}, "sites": [["Au", "4a", 0, 0, 0]], "relaxed_in": "r²SCAN", "starting_structure": "a measured one from the Crystallography Open Database"}, "ground_state": {"method": "r²SCAN", "program": "dft", "energy_above_hull_meV_per_atom": 0, "magnetic_order": "none"}, "notes_on_the_results": {"notes": ["Its heat of solution is −0.01 eV, counted from fcc Cu (space group Fm-3m). At saturation the heat is 0.13 eV, with a chemical potential, counted from the element at 0 K, of −0.14 eV for Cu, in equilibrium with solid CuAu₂ from Alexandria. That heat depends on how stable solid CuAu₂ really is, for which only a predicted structure was used. The higher that is, the less dissolves.", "Relaxing moves the nearest atoms: 12 Au by 0.06 Å inwards on average. By the cell's stress and the host's bulk modulus, each atom of Cu would shrink the crystal by 5.0 Å³, or 29% of a mean atom's volume. The Cu has next to no moment.", "Its binding energy with a vacancy of Au at 2.92 Å is −0.06 eV, so they repel. There the Cu moves 0.02 Å away from the empty site. That is counted from the solute and the vacancy in cells of their own, with every cell corrected for its strain."]}, "run_times": {"this_property": ["Choice of a supercell: 2 s on 16 vCPUs (AMD EPYC).", "r²SCAN single point, 3 runs (1 atom, 8,640 k-points): 40 to 45 s each on 4 vCPUs (AMD EPYC), summing to 2.2 min.", "r²SCAN single point, 5 runs: from 64 s (48 atoms, 3×3×3 k-mesh, spin-polarised) to 5.5 min (47 atoms, 180 k-points) on 16 vCPUs (AMD EPYC), summing to 15 min.", "r²SCAN relaxation in a fixed cell, 6 runs (3×3×3 k-mesh): from 36 s (48 atoms, 3 steps) to 1.7 min (47 atoms, 4 steps) on 16 vCPUs (AMD EPYC), summing to 6.9 min.", "Together these used 6.1 vCPU-hours.", "Its runs, timed or not, include those on the perfect crystal, but not any shared ones behind its elements' energies and its competing phases."]}}